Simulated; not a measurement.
{"title": "Dissociative adsorption, on bare Pt(111): Ru(dmbd)(CO)₃ dissociates at a C–H bond of one of the diene's methyls", "sort": "dissociative adsorption", "process": "Steps of this sort occur in chemical vapour and atomic layer deposition. These molecules and this surface are one of many combinations that were calculated for comparison, and need not be a working process.", "equation": "Ru(dmbd)(CO)₃ → C₉H₉O₃Ru* + H*", "notation": "A star marks what is bound to the surface. dmbd is 2,3-dimethylbutadiene and CO is carbonyl.", "surface": "bare Pt(111)", "molecules": ["Ru(dmbd)(CO)₃, tricarbonyl(2,3-dimethylbutadiene)ruthenium"], "series": [{"series": "on several surfaces: Ru(dmbd)(CO)₃ dissociates at a C–H bond of one of the diene's methyls", "what_changes": "the surface", "here": "bare Pt(111)"}], "method": {"slab": "The slab was cut from the bulk crystal, with 4 atomic layers. The lowest 2 are held at the bulk's places. The cell has r²SCAN+rVV10's own lattice constants. For this record DFT relaxed all but the 32 held atoms of the slab's 64 (Pt₆₄), in a periodic cell of 11.10 by 11.10 Å at 120° (1.07 nm²) that is 27.5 Å high.", "dft": "Plane-wave PAW DFT in our DFT code, with a cutoff of 570 eV (around which the plane waves fade out), a 3×3 mesh of k-points centred on Γ, Gaussian smearing of 0.2 eV and a dipole correction. Each gas is one molecule in a box, at the same cutoff. Structures were converged on r²SCAN+rVV10's own forces, to 0.03 eV/Å unless a doubt says otherwise, by our optimiser, in which a learned potential only chooses the next point. Each energy is then a single point with a search for lower electronic states, magnetic ones included. The values in rev-vdW-DF2 and RPBE are such single points on r²SCAN+rVV10's structures, and not those methods' own minima or saddles. RPBE has no dispersion term, so can put a state that dispersion binds, as it does a large adsorbed molecule, far too high. The values on a finer k-mesh are single points on the same structures.", "search": "Paths were searched with the potential PET-MAD (PET-MAD-S 1.6, learned from r²SCAN without spin), with D3(BJ) added. From 2 choices of reacting atoms it relaxed 224 poses with the bonds half made, tried to climb from 32 of them to saddles, and drove the bonds from 20 other starts, and found 48 paths, repeats included. The choices were of these sorts: over one Pt atom; with the molecule's H brought to a Pt atom bonded to nine Pt, and its C to a Pt atom bonded to nine Pt. A second learned potential made 191 further searches for saddles and relaxed 200 poses of the adsorbed gas. 11 of the lowest paths were then tried in DFT. The record gives one that runs downhill from the gas if there is one, and otherwise the lowest, preferring those without side reactions. Each saddle has a negative curvature in DFT, and was followed down on both sides. A lower path, or another reaction altogether, may exist. Any barrier between the gas and the path's start wasn't searched for in DFT.", "zero_point_terms": "They are harmonic, from the vibrations of 6 atoms at and around the reacting bonds, with all the others held. Each is for r²SCAN+rVV10's own states, and needn't suit a method whose value is between others. None is given for a value whose free molecule isn't wholly among those atoms.", "warnings": "The optimiser's points go through the program's interface for dynamics, which can warn of a trajectory's energy whenever the search jumps to an unrelated structure. A real change of electronic state at a given structure shows against its single point, and is then listed as a doubt."}, "known_errors": ["This sort of step missed our check against measurements. Against 10 barriers from the gas to the dissociation of H₂, CH₄ and NH₃ on elemental metals, derived from experiments, r²SCAN+rVV10 was off by 0.34 eV on average (55% of their mean size), and too low in 9. Of 24 differences over 0.3 eV between those cases, r²SCAN+rVV10 had the right sign in 24, and was off by 0.26 eV (35%) on average. Most of the references are for a rigid face, where ours relaxes. That of H₂ on Ru is on the way in from the gas, where ours is a later saddle. No precursor was checked.", "In 97 random steps of this kind, searched with one potential, a second search with twice the tries found a path more than 0.1 eV lower, or one with no barrier, in 16, where barriers averaged 0.9 eV. Three slower ones hadn't ended, and neither search can find a mechanism that wasn't among its routes.", "On our structures, mostly of non-metals, VASP's single points repeated 133 of r²SCAN+rVV10's barriers to 0.008 eV on average (1% of their mean size), and 159 reaction energies to 0.012 eV (1%). A finer k-mesh moved such values by under 0.01 eV on average (under 1%), and by 0.17 eV at most.", "Energies are electronic ones, extrapolated to no smearing, with no zero-point, thermal or entropy terms and no spin–orbit coupling. They hold for this slab and coverage, and the slab's size wasn't varied for this case."], "doubts": ["Some of these results are doubtful; see the notes after them."], "reacting_bonds": {"site_and_mechanism": "over one Pt atom", "bonds_to_break": ["H74–C68"], "pairs_that_the_search_drew_together": ["H74–Pt60", "C68–Pt60"]}, "outcome": "One saddle was found on the path.", "values": [{"quantity": "barrier", "definition": "The energy of the saddle less that of the path's start.", "eV": {"r²SCAN+rVV10": 0.75, "rev-vdW-DF2": 0.79, "RPBE": 1.06, "r²SCAN+rVV10 on a finer k-mesh": 0.73}, "agreement": "The slab's 2 methods with dispersion span 0.04 eV, or 5% of r²SCAN+rVV10's value.", "zero_point_term_to_add_eV": {"r²SCAN+rVV10": -0.17}}, {"quantity": "saddle's energy from the gas", "definition": "The energy of the saddle less that of the reactants apart. It's negative where the saddle lies below the gas's level.", "eV": {"r²SCAN+rVV10": -2.44, "rev-vdW-DF2": -1.73, "RPBE": 0.93, "r²SCAN+rVV10 on a finer k-mesh": -2.52}, "agreement": "The slab's 2 methods with dispersion agree on the sign, and span 0.71 eV, or 29% of r²SCAN+rVV10's value. RPBE, without dispersion, has the opposite sign to r²SCAN+rVV10."}, {"quantity": "reverse barrier", "definition": "The energy of the saddle less that of the path's end.", "eV": {"r²SCAN+rVV10": 0.96, "rev-vdW-DF2": 0.87, "RPBE": 0.83, "r²SCAN+rVV10 on a finer k-mesh": 0.96}, "agreement": "The slab's 2 methods with dispersion span 0.09 eV, or 9% of r²SCAN+rVV10's value.", "zero_point_term_to_add_eV": {"r²SCAN+rVV10": -0.03}}, {"quantity": "adsorption energy", "definition": "The energy of the path's start less that of the reactants apart. It's negative where the gas binds. The value includes a change in the gas, in which Ru65–C66 and Ru65–C67 parted. Only places near the reacting sites were searched.", "eV": {"r²SCAN+rVV10": -3.19, "rev-vdW-DF2": -2.52, "RPBE": -0.13, "r²SCAN+rVV10 on a finer k-mesh": -3.25}, "agreement": "The slab's 2 methods with dispersion agree on the sign, and span 0.67 eV, or 21% of r²SCAN+rVV10's value. RPBE, without dispersion, has the same sign as r²SCAN+rVV10."}, {"quantity": "reaction energy", "definition": "The energy of the path's end less that of the reactants apart. It's negative where the step releases energy. The product is the minimum in which this path ends, and may not be the lowest.", "eV": {"r²SCAN+rVV10": -3.39, "rev-vdW-DF2": -2.6, "RPBE": 0.1, "r²SCAN+rVV10 on a finer k-mesh": -3.49}, "agreement": "The slab's 2 methods with dispersion agree on the sign, and span 0.79 eV, or 23% of r²SCAN+rVV10's value. RPBE, without dispersion, has the opposite sign to r²SCAN+rVV10."}], "rate_constants": {"about": "log₁₀ of rates in s⁻¹ over one saddle at one site, by harmonic transition-state theory. Each takes its method's energies, and r²SCAN+rVV10's quantum vibrations of the atoms that the zero-point terms cover, with those under 50 cm⁻¹ raised to that. The spread is that of the methods with dispersion. It isn't the whole error, since tunnelling, other paths, anharmonic motion and the other atoms' entropy are left out. None is given where a barrier is too low for the theory, or from a molecule that the method binds by under 3kT. They haven't been checked against measurements, and aren't rates of growth or etching.", "tables": [{"of": "From the path's start over the saddle. The molecule can desorb instead, so this doesn't rank gases by how readily they react.", "rates": [{"celsius": 100, "log10_per_second": {"r²SCAN+rVV10": 4.9, "rev-vdW-DF2": 4.4, "RPBE": 0.7}, "spread_in_decades": 0.5}, {"celsius": 200, "log10_per_second": {"r²SCAN+rVV10": 6.6, "rev-vdW-DF2": 6.2, "RPBE": 3.3}, "spread_in_decades": 0.4}, {"celsius": 300, "log10_per_second": {"r²SCAN+rVV10": 7.8, "rev-vdW-DF2": 7.5, "RPBE": 5.0}, "spread_in_decades": 0.3}, {"celsius": 400, "log10_per_second": {"r²SCAN+rVV10": 8.6, "rev-vdW-DF2": 8.3, "RPBE": null}, "spread_in_decades": 0.3}]}, {"of": "Backwards from the path's end over the saddle.", "rates": [{"celsius": 100, "log10_per_second": {"r²SCAN+rVV10": 0.5, "rev-vdW-DF2": 1.6, "RPBE": 2.2}, "spread_in_decades": 1.1}, {"celsius": 200, "log10_per_second": {"r²SCAN+rVV10": 3.2, "rev-vdW-DF2": 4.1, "RPBE": 4.6}, "spread_in_decades": 0.9}, {"celsius": 300, "log10_per_second": {"r²SCAN+rVV10": 5.0, "rev-vdW-DF2": 5.8, "RPBE": 6.1}, "spread_in_decades": 0.8}, {"celsius": 400, "log10_per_second": {"r²SCAN+rVV10": 6.3, "rev-vdW-DF2": 6.9, "RPBE": 7.2}, "spread_in_decades": 0.6}]}]}, "notes": ["A separate search over sites and conformers found no product of this equation alone that lies more than 0.05 eV below this path's.", "The first path began above the adsorbed complex, and had its top at -1.77 eV from the reactants apart in r²SCAN+rVV10. So the potential also drove the step's bonds from that complex, and DFT tried the lowest of those paths. This record gives the second path. The first's last energy is -2.83 eV.", "r²SCAN+rVV10 on a finer k-mesh's values are less sure, since the program warned of the path's start, the saddle and the path's end (unconfirmed nonmagnetic state).", "In r²SCAN+rVV10 on a finer k-mesh the atoms' moments differ much from r²SCAN+rVV10's in the surface before the step."], "states": {"about": "All of these are r²SCAN+rVV10's, unless a key names another method. An atom's number is its place in the cell, and a bonded neighbour is any atom within about 1.3 times the sum of the covalent radii, which at a saddle can be a mere contact. Energies count from the surface before the step, with any arriving gas far away. An imaginary wavenumber is from DFT's curvature along a direction that the optimiser's model gave, so its size is a lower limit. Stiff vibrations are the harmonic ones above 1300 cm⁻¹, of the atoms around the reacting bonds alone. Where a molecule has no bound empty level, its LUMO is a state of its box. A d band's centre is taken from 10 eV below the Fermi level to 5 eV above. The dipole is the whole cell's, and is positive where its positive end is on top.", "in_order": [{"state": "the surface before the step", "is": "a minimum", "bonded_neighbours_Å": {"Pt60": "9 Pt at 2.77 to 2.79"}, "bader_charges_e": {"Pt60": -0.05}, "work_function_eV": 5.82, "d_band_centres_from_the_fermi_level_eV": {"Pt60": -2.43}, "dipole_e_Å": 0.0}, {"state": "the arriving gas", "is": "a molecule of RuC₉H₁₀O₃", "lengths_Å": {"H74–C68": 1.09}, "stiff_vibrations_per_cm": [1403, 1480, 1484, 3026, 3092, 3125], "bonded_neighbours_Å": {"C68": "H75 1.09, H74 1.09, H76 1.09, C67 1.50", "H74": "C68 1.09"}, "bader_charges_e": {"C68": 0.05, "H74": 0.01}, "homo_lumo_gap_eV": {"r²SCAN+rVV10": 4.22}}, {"state": "the path's start", "is": "a minimum", "energy_eV": -3.19, "lengths_Å": {"H74–C68": 1.09, "H74–Pt60": 3.32, "C68–Pt60": 3.43}, "stiff_vibrations_per_cm": [1382, 1446, 1470, 2981, 3044, 3100], "bonded_neighbours_Å": {"Pt60": "9 Pt at 2.75 to 2.82", "C68": "H74 1.09, H75 1.09, H76 1.10, C67 1.50", "H74": "C68 1.09"}, "bader_charges_e": {"Pt60": -0.05, "C68": 0.01, "H74": 0.04, "sum over the atoms from the gas": 0.24}, "work_function_eV": 4.77, "dipole_e_Å": 0.61, "other_bonds_since_the_reactants": "Pt51–Ru65, Pt51–C84, Pt55–Ru65, Pt56–Ru65, Pt56–C82 and Pt59–C66 formed, and Ru65–C66 and Ru65–C67 parted"}, {"state": "the saddle", "is": "a saddle", "energy_eV": -2.44, "lengths_Å": {"H74–C68": 1.43, "H74–Pt60": 1.67, "C68–Pt60": 2.45}, "imaginary_wavenumber_per_cm": 894, "stiff_vibrations_per_cm": [1453, 1720, 3059, 3156], "bonded_neighbours_Å": {"Pt60": "H74 1.67, C68 2.45, 9 Pt at 2.75 to 2.90", "C68": "H76 1.09, H75 1.09, C67 1.44, Pt60 2.45", "H74": "Pt60 1.67"}, "bader_charges_e": {"Pt60": 0.02, "C68": -0.1, "H74": 0.07, "sum over the atoms from the gas": 0.25}, "work_function_eV": 4.77, "dipole_e_Å": 0.62, "other_bonds_since_the_reactants": "Pt51–Ru65, Pt51–C84, Pt55–Ru65, Pt56–Ru65, Pt56–C82 and Pt59–C66 formed, and Ru65–C66 and Ru65–C67 parted"}, {"state": "the path's end", "is": "a minimum", "energy_eV": -3.39, "lengths_Å": {"H74–C68": 2.94, "H74–Pt60": 2.82, "C68–Pt60": 2.13}, "stiff_vibrations_per_cm": [1336, 1471, 3023, 3160], "bonded_neighbours_Å": {"Pt60": "C68 2.13, 9 Pt at 2.73 to 2.90", "C68": "H76 1.09, H75 1.09, C67 1.43, Pt60 2.13", "H74": "Pt61 1.74, Pt57 1.75"}, "bader_charges_e": {"Pt60": 0.08, "C68": -0.06, "H74": -0.02, "sum over the atoms from the gas": 0.16}, "work_function_eV": 4.87, "dipole_e_Å": 0.56, "other_bonds_since_the_reactants": "Pt51–Ru65, Pt51–C84, Pt55–Ru65, Pt56–Ru65, Pt56–C82, Pt57–H74, Pt59–C66 and Pt61–H74 formed, and Ru65–C66 and Ru65–C67 parted"}]}, "structures": {"about": "Positions in Å of the reacting groups and the atoms that hold them, with the vacuum along +z. The slab is periodic in its plane, so two bonded atoms may be printed a cell apart. The minima and saddles are r²SCAN+rVV10's.", "the path's start": "Pt51 2.69 1.57 12.99; Pt55 5.55 1.58 12.81; Pt56 4.12 4.11 12.97; Pt57 5.53 6.48 12.75; Pt59 8.24 1.62 12.97; Pt60 6.92 4.04 12.76; Pt61 8.29 6.43 12.79; Ru65 4.38 2.32 15.10; C66 8.10 1.49 15.08; C67 7.30 2.47 15.79; C68 7.91 3.80 16.04; C69 6.13 2.10 16.53; C70 5.92 2.85 17.84; C71 5.40 0.89 16.30; H72 7.83 0.46 15.27; H73 9.16 1.68 15.29; H74 7.19 4.62 16.01; H75 8.70 4.01 15.31; H76 8.36 3.81 17.04; H77 5.78 3.92 17.70; H78 5.05 2.45 18.37; H79 6.80 2.71 18.48; H80 4.82 0.48 17.12; H81 5.79 0.14 15.62; C82 4.50 4.41 14.87; O83 4.73 5.29 15.60; C84 2.76 1.06 14.89; O85 2.12 0.37 15.60; C86 3.33 2.87 16.53; O87 2.61 3.20 17.36", "the saddle": "Pt51 2.66 1.53 12.97; Pt55 5.50 1.57 12.82; Pt56 4.10 4.13 12.95; Pt57 5.50 6.49 12.75; Pt59 8.27 1.57 12.95; Pt60 6.96 3.99 12.96; Pt61 8.30 6.45 12.79; Ru65 4.20 2.38 15.06; C66 8.14 1.75 15.04; C67 7.18 2.77 15.46; C68 7.55 4.16 15.33; C69 6.02 2.41 16.29; C70 5.90 3.20 17.58; C71 5.44 1.10 16.23; H72 7.94 0.76 15.43; H73 9.16 2.07 15.26; H74 7.30 5.04 14.22; H75 8.62 4.34 15.31; H76 6.99 4.85 15.95; H77 5.61 4.24 17.43; H78 5.15 2.75 18.23; H79 6.86 3.19 18.11; H80 4.97 0.71 17.13; H81 5.84 0.35 15.56; C82 4.26 4.47 14.88; O83 4.35 5.38 15.61; C84 2.75 0.93 14.88; O85 2.16 0.18 15.54; C86 3.14 2.81 16.53; O87 2.45 3.06 17.40", "the path's end": "Pt51 2.66 1.56 12.95; Pt55 5.52 1.60 12.82; Pt56 4.12 4.13 12.98; Pt57 5.52 6.49 12.83; Pt59 8.27 1.60 12.95; Pt60 6.99 4.01 12.99; Pt61 8.32 6.46 12.84; Ru65 4.19 2.35 15.07; C66 8.15 1.69 15.04; C67 7.15 2.69 15.40; C68 7.42 4.06 15.08; C69 6.01 2.34 16.26; C70 5.97 3.16 17.55; C71 5.42 1.05 16.24; H72 7.97 0.70 15.43; H73 9.16 2.05 15.26; H74 6.93 6.69 13.86; H75 8.48 4.34 15.10; H76 6.78 4.81 15.53; H77 5.77 4.22 17.37; H78 5.19 2.78 18.20; H79 6.92 3.07 18.07; H80 4.95 0.66 17.14; H81 5.80 0.28 15.56; C82 4.17 4.45 14.91; O83 4.18 5.35 15.66; C84 2.74 0.94 14.86; O85 2.13 0.18 15.51; C86 3.16 2.76 16.55; O87 2.48 3.00 17.45"}, "notes_on_the_results": {"doubts": ["The path starts where Ru65–C66 and Ru65–C67 parted already. No path up to there was converged, so a higher saddle may come first.", "The program warned of the electronic state or energy of the surface before the step (unconfirmed nonmagnetic state).", "The program warned of the electronic state or energy of the path's start (unconfirmed nonmagnetic state).", "The program warned of the electronic state or energy of the saddle (unconfirmed nonmagnetic state).", "The program warned of the electronic state or energy of the path's end (unconfirmed nonmagnetic state)."]}, "run_times": ["search for the step's paths with the learned potential PET-MAD and D3(BJ) (87 atoms): 2,564 s on 16 vCPUs (Intel Xeon).", "first guesses at the step's saddles with the learned potential PET-MAD and D3(BJ) (87 atoms): 345 s on 16 vCPUs (AMD EPYC).", "searches for saddles and their ends with a learned potential, and not DFT, 3 runs (87 atoms): 9 to 119 s each on one shared H100.", "turning groups about their bonds, with no energies: 2 s on 4 vCPUs (Intel Xeon).", "relaxations with a learned potential, and not DFT, 2 runs (87 atoms): 55 to 58 s each on one shared H100.", "checks of the proposed structures with the learned potential PET-MAD and D3(BJ), 2 runs (87 atoms): 40 to 215 s each on 8 vCPUs (AMD EPYC).", "r²SCAN+rVV10 relaxation in our DFT code, with the learned potential PET-MAD choosing the steps, 9 runs (64 to 87 atoms): 159 to 988 s each on 16 vCPUs (AMD EPYC, Intel Xeon).", "r²SCAN+rVV10 single point in our DFT code, with a search for lower electronic states, 15 runs (64 to 87 atoms): 2,019 to 5,815 s each on 16 vCPUs (AMD EPYC, AMD EPYC 9755).", "r²SCAN+rVV10 relaxation of a molecule in our DFT code, with the learned potential PET-MAD choosing the steps (23 atoms): 36 s on 16 vCPUs (AMD EPYC).", "r²SCAN+rVV10 single point of a molecule in our DFT code, with a search for lower electronic states, 2 runs (23 atoms): 39 to 55 s each on 16 vCPUs (AMD EPYC).", "r²SCAN+rVV10 search for saddles and their ends in our DFT code, with the learned potential PET-MAD choosing the steps, 2 runs (87 atoms): 6,537 to 10,922 s each on 16 vCPUs (AMD EPYC, AMD EPYC 9755).", "search for the lowest product with the learned potential PET-MAD and D3(BJ) (87 atoms): 352 s on 16 vCPUs (Intel Xeon).", "rev-vdW-DF2 single point of a molecule in our DFT code, with a search for lower electronic states (23 atoms): 35 s on 16 vCPUs (AMD EPYC).", "RPBE single point of a molecule in our DFT code, with a search for lower electronic states (23 atoms): 12 s on 16 vCPUs (AMD EPYC).", "rev-vdW-DF2 single point in our DFT code, with a search for lower electronic states (64 atoms): 528 s on 16 vCPUs (AMD EPYC).", "RPBE single point in our DFT code, with a search for lower electronic states (64 atoms): 536 s on 16 vCPUs (AMD EPYC).", "a run of our DFT code that needed more memory (64 atoms): 2,918 s on 32 vCPUs (AMD EPYC).", "r²SCAN+rVV10 single point in our DFT code, with a search for lower electronic states (64 atoms): 2,882 s on 60 vCPUs (Intel Xeon).", "rev-vdW-DF2 single points on 3 structures in our DFT code, with a search for lower electronic states, 2 runs (87 atoms): 2,566 to 3,414 s each on 16 vCPUs (AMD EPYC, AMD EPYC 9755).", "RPBE single points on 3 structures in our DFT code, with a search for lower electronic states, 2 runs (87 atoms): 2,545 to 4,310 s each on 16 vCPUs (AMD EPYC, AMD EPYC 9755).", "r²SCAN+rVV10 single points on 3 structures in our DFT code, with a search for lower electronic states, 2 runs (87 atoms): 9,484 to 11,944 s each on 32 vCPUs (AMD EPYC, AMD EPYC 9755).", "r²SCAN+rVV10 force constants by finite differences in our DFT code, 8 runs (23 to 87 atoms): 123 to 4,256 s each on 16 vCPUs (AMD EPYC, AMD EPYC 9755, Intel Xeon).", "search for paths from the adsorbed complex with the learned potential PET-MAD and D3(BJ) (87 atoms): 1,817 s on 8 vCPUs (Intel Xeon).", "r²SCAN+rVV10 search for a saddle in our DFT code, with the learned potential PET-MAD choosing the steps, 2 runs (87 atoms): 1,027 to 1,070 s each on 16 vCPUs (AMD EPYC 9755)."]}